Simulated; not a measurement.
{"material": "amorphous Si₀.₆Nb₀.₄O₂.₂ on InP", "family": "amorphous insulators on silicon, germanium and other cubic channels", "design": {"channel": "InP", "host": "Si", "guest": "Nb", "share": 0.4, "nitrogen": 0}, "what": "one periodic stack of amorphous Si₀.₆Nb₀.₄O₂.₂ and InP(001), with two interfaces", "formula": "In48Nb18O111P40Si27", "method": "A stack is periodic, with two abrupt interfaces on InP(001), and has no native oxide, interlayer, hydrogen or fixed charge. Both of the channel's faces end in In. The insulator has just enough extra anions to take the electrons of the faces' cut bonds. The insulator was melted and quenched between the faces by the learned potential PET-MAD, with every mass set to 25 u, under restraints that keep the channel whole, its back bonds free of anions, the anions apart and the film unpolarised. Then r²SCAN relaxed it for up to about eight steps at one k-point, with the channel's inner planes held, and lined up the two sides by the potentials at their atoms. The insulator's edges are medians over 6 cells of the glass alone, which PET-MAD quenched and r²SCAN relaxed. They are from PBE0 with 1/ε∞ of exact exchange, in one snapshot of PET-MAD's zero-point and 300 K vibrations. The channel's edges are HSE06's at r²SCAN's lattice, with the valence edge raised as spin–orbit coupling raises r²SCAN's. The code is our DFT code, but for the channel's lattice and spin–orbit shift and the glass's ε∞, which are VASP's.", "check_against_measurements": {"summary": "This method failed its check, against internal photoemission from one group on 12 channels and photoemission from seven groups on silicon. Between channels, a change in the insulator's conduction edge over the channel's valence edge was 0.68 eV off (root mean square), where 0.5 was allowed and predicting no change gives 0.70. A change of insulator was 0.69 eV off for electrons, against 0.64, and 0.87 for holes, against 0.92. Without silica, both were about twice as far off as predicting no change. Against internal photoemission, the conduction edges of insulators other than silica lay 0.5 eV too low on silicon, on average, and 0.5 eV too high on germanium. Barriers for holes were 0.7 eV too high on average, and Al₂O₃'s and HfO₂'s on silicon 0.9 to 2.3 eV too high. Nine of the alloy channels weren't compared, SiGe among them. The channel's gap, which the barrier for electrons subtracts, is unchecked, as are the density, the permittivity and the bonds.", "properties": {}}, "caveats": ["The potential feels no long-range field, and it sets where the ions near the interface end up, and so the interface's dipole. Melting eight pairs again in r²SCAN moved their mean barriers by up to 0.7 eV, and the standard errors leave that out.", "A stack has a gap if r²SCAN gives it over 0.3 eV at its one k-point. The others are averaged in, and the mean is unsound if they are the majority.", "By our own rule, a cell is partly crystallised if its cations' strongest Bragg peak is over half a perfect crystal's. Glassy ones have 0.15 to 0.4 of it, and some lie between.", "The hybrid's gaps of these glasses can miss those of real films by about 2 eV either way. Silica's is 9.9 eV against a measured 8.9 (Afanas'ev and Stesmans, 2000)."], "this_stack": {"electron_barrier_ev": 1.51, "hole_barrier_ev": 3.826, "r2scan_gap_at_one_k_point_ev": 1.439}, "mean_of_all_stacks": {"electron_barrier_ev": 1.752, "hole_barrier_ev": 3.585, "percent_with_a_gap": 100.0}, "partly_crystallised": false, "strongest_bragg_peak_of_the_cations": 0.222, "mean_atom_of_the_channel_faces": {"bonds_to_insulator_anions": 2.438, "bonds_to_insulator_cations": 0.125, "bonds_along_the_face": 0.125, "share_with_under_four_bonds": 0.0}, "largest_force_left_ev_angstrom": 0.211, "quench_ps": 13.8, "structure_from_learned_potential": {"lattice_angstrom": [[11.81, 0.0, 0.0], [0.0, 11.81, 0.0], [0.0, 0.0, 34.504]], "sites_fractional": [["In", 0.0208, 0.0383, 0.4268], ["In", 0.2464, 0.2631, 0.4274], ["In", 0.0056, 0.5235, 0.4118], ["In", 0.2417, 0.7457, 0.4253], ["In", 0.4484, 0.9636, 0.4255], ["In", 0.7587, 0.2629, 0.4266], ["In", 0.5448, 0.548, 0.4287], ["In", 0.7214, 0.7968, 0.4377], ["P", 0.139, 0.3867, 0.3793], ["P", 0.369, 0.1301, 0.3874], ["P", 0.1215, 0.8847, 0.3859], ["P", 0.3826, 0.6278, 0.3862], ["P", 0.6312, 0.3868, 0.3863], ["P", 0.875, 0.1295, 0.3839], ["P", 0.6146, 0.89, 0.3834], ["P", 0.8622, 0.6562, 0.387], ["In", 0.0041, 0.2552, 0.3418], ["In", 0.2506, 0.0024, 0.3419], ["In", 1.0, 0.7571, 0.3423], ["In", 0.2647, 0.511, 0.34], ["In", 0.504, 0.2549, 0.3445], ["In", 0.7514, 0.0025, 0.3418], ["In", 0.5024, 0.7517, 0.3418], ["In", 0.7576, 0.5091, 0.343], ["P", 0.125, 0.125, 0.2995], ["P", 0.375, 0.375, 0.2995], ["P", 0.125, 0.625, 0.2995], ["P", 0.375, 0.875, 0.2995], ["P", 0.625, 0.125, 0.2995], ["P", 0.875, 0.375, 0.2995], ["P", 0.625, 0.625, 0.2995], ["P", 0.875, 0.875, 0.2995], ["In", 0.0, 0.0, 0.2567], ["In", 0.25, 0.25, 0.2567], ["In", 0.0, 0.5, 0.2567], ["In", 0.25, 0.75, 0.2567], ["In", 0.5, 0.0, 0.2567], ["In", 0.75, 0.25, 0.2567], ["In", 0.5, 0.5, 0.2567], ["In", 0.75, 0.75, 0.2567], ["P", 0.125, 0.375, 0.2139], ["P", 0.375, 0.125, 0.2139], ["P", 0.125, 0.875, 0.2139], ["P", 0.375, 0.625, 0.2139], ["P", 0.625, 0.375, 0.2139], ["P", 0.875, 0.125, 0.2139], ["P", 0.625, 0.875, 0.2139], ["P", 0.875, 0.625, 0.2139], ["In", 0.0, 0.25, 0.1711], ["In", 0.25, 0.0, 0.1711], ["In", 0.0, 0.75, 0.1711], ["In", 0.25, 0.5, 0.1711], ["In", 0.5, 0.25, 0.1711], ["In", 0.75, 0.0, 0.1711], ["In", 0.5, 0.75, 0.1711], ["In", 0.75, 0.5, 0.1711], ["P", 0.125, 0.125, 0.1284], ["P", 0.375, 0.375, 0.1284], ["P", 0.125, 0.625, 0.1284], ["P", 0.375, 0.875, 0.1284], ["P", 0.625, 0.125, 0.1284], ["P", 0.875, 0.375, 0.1284], ["P", 0.625, 0.625, 0.1284], ["P", 0.875, 0.875, 0.1284], ["In", 0.0082, 0.9912, 0.0856], ["In", 0.2484, 0.2539, 0.086], ["In", 0.0029, 0.4991, 0.0844], ["In", 0.249, 0.7493, 0.0837], ["In", 0.5041, 0.9974, 0.0863], ["In", 0.7509, 0.247, 0.085], ["In", 0.5021, 0.4969, 0.0832], ["In", 0.7632, 0.7375, 0.0848], ["P", 0.1434, 0.3915, 0.0421], ["P", 0.3668, 0.117, 0.0478], ["P", 0.1171, 0.8636, 0.0398], ["P", 0.3725, 0.6205, 0.0388], ["P", 0.6247, 0.3625, 0.0405], ["P", 0.8849, 0.1214, 0.0419], ["P", 0.6421, 0.8753, 0.0482], ["P", 0.8761, 0.6082, 0.0385], ["In", 0.0181, 0.2539, 0.0076], ["In", 0.2497, 0.9927, 0.0007], ["In", 0.0238, 0.7002, 0.9927], ["In", 0.2437, 0.5292, 0.9839], ["In", 0.4773, 0.2447, 0.0028], ["In", 0.7808, 0.9797, 0.0004], ["In", 0.4977, 0.7653, 0.0082], ["In", 0.7454, 0.4704, 0.9908], ["O", 0.6529, 0.406, 0.9441], ["Si", 0.4868, 0.1506, 0.5772], ["O", 0.5096, 0.8241, 0.7448], ["O", 0.7745, 0.05, 0.7929], ["Si", 0.966, 0.479, 0.7787], ["Nb", 0.125, 0.1261, 0.8511], ["O", 0.5394, 0.2733, 0.5914], ["O", 0.7964, 0.6295, 0.6158], ["O", 0.1958, 0.7079, 0.9701], ["O", 0.7758, 0.6731, 0.7576], ["O", 0.269, 0.3202, 0.7711], ["Si", 0.5665, 0.4557, 0.9141], ["O", 0.6752, 0.9229, 0.5494], ["O", 0.5436, 0.9681, 0.8951], ["O", 0.2092, 0.0478, 0.6649], ["Si", 0.777, 0.8351, 0.5594], ["O", 0.8936, 0.3847, 0.971], ["Nb", 0.8791, 0.8615, 0.917], ["Nb", 0.3315, 0.3496, 0.5823], ["Si", 0.0438, 0.4172, 0.8571], ["O", 0.5556, 0.964, 0.4736], ["Nb", 0.5022, 0.7822, 0.7967], ["O", 0.7844, 0.8273, 0.9671], ["O", 0.2777, 0.2539, 0.9199], ["Si", 0.6136, 0.472, 0.6852], ["O", 0.0961, 0.0126, 0.5899], ["Nb", 0.3216, 0.1058, 0.6983], ["O", 0.8729, 0.6828, 0.6871], ["O", 0.4241, 0.9234, 0.9904], ["O", 0.7481, 0.1012, 0.6024], ["Si", 0.6874, 0.7391, 0.9516], ["Nb", 0.9001, 0.7412, 0.6374], ["O", 0.6511, 0.0404, 0.967], ["O", 0.5556, 0.8603, 0.6532], ["O", 0.9856, 0.0826, 0.8252], ["O", 0.6635, 0.5965, 0.6954], ["Si", 0.6216, 0.9817, 0.8581], ["Nb", 0.6125, 0.145, 0.7859], ["O", 0.9534, 0.4256, 0.8213], ["O", 0.6411, 0.5, 0.8742], ["O", 0.3581, 0.7655, 0.8096], ["O", 0.5939, 0.0508, 0.7462], ["O", 0.9158, 0.3697, 0.4314], ["O", 0.7598, 0.9494, 0.8648], ["Si", 0.999, 0.4269, 0.9443], ["O", 0.4944, 0.443, 0.4711], ["O", 0.6816, 0.0247, 0.673], ["O", 0.7395, 0.2816, 0.5482], ["O", 0.6126, 0.1079, 0.8401], ["Nb", 0.5143, 0.9928, 0.9502], ["O", 0.4604, 0.2074, 0.7878], ["Si", 0.7739, 0.3375, 0.7412], ["O", 0.4111, 0.4069, 0.5399], ["O", 0.1942, 0.394, 0.5676], ["O", 0.0334, 0.4363, 0.615], ["O", 0.9777, 0.4414, 0.898], ["O", 0.8954, 0.8374, 0.791], ["O", 0.1593, 0.1435, 0.9805], ["Si", 0.369, 0.39, 0.6807], ["Nb", 0.0668, 0.0148, 0.6381], ["O", 0.687, 0.1601, 0.4695], ["O", 0.8399, 0.0878, 0.5265], ["O", 0.4638, 0.3688, 0.9033], ["Si", 0.3808, 0.4133, 0.4928], ["O", 0.2921, 0.107, 0.7515], ["O", 0.7393, 0.7287, 0.9061], ["Nb", 0.9933, 0.1832, 0.7021], ["O", 0.9794, 0.768, 0.9388], ["O", 0.3523, 0.1891, 0.5772], ["O", 0.5324, 0.7279, 0.8727], ["O", 0.6719, 0.5036, 0.5662], ["O", 0.1111, 0.586, 0.5297], ["O", 0.6213, 0.4383, 0.6397], ["O", 0.9708, 0.6162, 0.7816], ["O", 0.8909, 0.4994, 0.5629], ["O", 0.08, 0.2094, 0.4479], ["O", 0.5371, 0.1199, 0.5349], ["Si", 0.9274, 0.3876, 0.5914], ["Nb", 0.6723, 0.3655, 0.5933], ["Si", 0.1635, 0.203, 0.9384], ["O", 0.5693, 0.8069, 0.9533], ["Si", 0.8671, 0.7014, 0.7911], ["O", 0.3569, 0.6018, 0.8635], ["O", 0.9049, 0.2657, 0.4934], ["O", 0.2419, 0.5971, 0.6027], ["O", 0.2619, 0.16, 0.8244], ["Nb", 0.6668, 0.9912, 0.6203], ["O", 0.1135, 0.1195, 0.9051], ["O", 0.1626, 0.9662, 0.8499], ["O", 0.7124, 0.817, 0.7069], ["O", 0.0612, 0.5318, 0.9652], ["O", 0.8582, 0.2448, 0.7217], ["O", 0.3363, 0.8631, 0.4514], ["O", 0.9711, 0.8729, 0.8667], ["Si", 0.8581, 0.2247, 0.5356], ["Si", 0.1089, 0.8429, 0.8588], ["O", 0.7825, 0.9334, 0.4773], ["O", 0.2583, 0.5711, 0.7825], ["O", 0.0801, 0.4172, 0.4788], ["O", 0.1322, 0.2583, 0.7149], ["O", 0.7849, 0.8493, 0.6074], ["O", 0.8171, 0.3568, 0.6174], ["O", 0.8938, 0.9928, 0.941], ["O", 0.355, 0.4011, 0.6337], ["Si", 0.1851, 0.37, 0.7382], ["O", 0.449, 0.1315, 0.9551], ["Nb", 0.114, 0.5551, 0.5851], ["O", 0.8519, 0.4411, 0.7555], ["O", 0.0096, 0.0436, 0.7156], ["O", 0.0758, 0.3086, 0.9475], ["Si", 0.9995, 0.3133, 0.4642], ["O", 0.0751, 0.4356, 0.7541], ["O", 0.6541, 0.6527, 0.4553], ["O", 0.3803, 0.2512, 0.6867], ["O", 0.3828, 0.3684, 0.9769], ["O", 0.9795, 0.8809, 0.6475], ["O", 0.3227, 0.2974, 0.4782], ["O", 0.1224, 0.6184, 0.4512], ["O", 0.4796, 0.4581, 0.6953], ["O", 0.1378, 0.5126, 0.8492], ["O", 0.2716, 0.479, 0.9278], ["O", 0.809, 0.6722, 0.8327], ["Nb", 0.6667, 0.6463, 0.8581], ["O", 0.0044, 0.9854, 0.482], ["Si", 0.1511, 0.5353, 0.4886], ["Si", 0.7827, 0.5858, 0.5718], ["O", 0.5961, 0.6531, 0.8075], ["O", 0.7011, 0.2744, 0.7746], ["Si", 0.753, 0.6885, 0.7123], ["O", 0.9908, 0.1573, 0.6477], ["O", 0.6774, 0.6281, 0.9767], ["O", 0.5007, 0.5748, 0.9245], ["Si", 0.3237, 0.2012, 0.7854], ["Nb", 0.8711, 0.9705, 0.8213], ["O", 0.5815, 0.9017, 0.8218], ["Si", 0.8912, 0.9697, 0.5057], ["O", 0.2592, 0.433, 0.7047], ["O", 0.5179, 0.0499, 0.6065], ["O", 0.2329, 0.9245, 0.946], ["Si", 0.4297, 0.6617, 0.8971], ["O", 0.1653, 0.7763, 0.8947], ["O", 0.0174, 0.6769, 0.6101], ["O", 0.9535, 0.2751, 0.5652], ["O", 0.1244, 0.756, 0.8232], ["O", 0.4323, 0.0067, 0.6933], ["O", 0.2858, 0.5147, 0.4875], ["O", 0.7678, 0.7016, 0.5467], ["Nb", 0.648, 0.0449, 0.5034], ["Si", 0.2353, 0.7935, 0.9353], ["O", 0.6855, 0.3797, 0.709], ["Nb", 0.5832, 0.9134, 0.7003], ["O", 0.3626, 0.7502, 0.9237], ["Si", 0.3502, 0.3681, 0.9308], ["Nb", 0.234, 0.6302, 0.8272], ["O", 0.896, 0.8768, 0.5401], ["O", 0.0879, 0.2862, 0.8539]]}, "structure_after_r2scan": {"lattice_angstrom": [[11.81, 0.0, 0.0], [0.0, 11.81, 0.0], [0.0, 0.0, 34.504]], "sites_fractional": [["In", 0.0152, 0.0338, 0.4284], ["In", 0.24, 0.2581, 0.4291], ["In", 0.9989, 0.5178, 0.415], ["In", 0.2329, 0.7393, 0.428], ["In", 0.4382, 0.9531, 0.4257], ["In", 0.7542, 0.26, 0.4257], ["In", 0.5352, 0.5414, 0.4308], ["In", 0.7183, 0.7807, 0.4354], ["P", 0.1337, 0.3848, 0.3812], ["P", 0.3649, 0.1264, 0.389], ["P", 0.1174, 0.8818, 0.3875], ["P", 0.3762, 0.6253, 0.3877], ["P", 0.6244, 0.3851, 0.3872], ["P", 0.8713, 0.1256, 0.3845], ["P", 0.6097, 0.8869, 0.3844], ["P", 0.8598, 0.6518, 0.3878], ["In", 0.0017, 0.2522, 0.342], ["In", 0.2478, 0.9997, 0.3424], ["In", 0.9982, 0.7544, 0.3424], ["In", 0.2606, 0.5074, 0.3405], ["In", 0.4999, 0.2508, 0.3444], ["In", 0.7474, 0.9985, 0.3416], ["In", 0.4984, 0.7478, 0.3422], ["In", 0.753, 0.505, 0.3431], ["P", 0.125, 0.125, 0.2995], ["P", 0.375, 0.375, 0.2995], ["P", 0.125, 0.625, 0.2995], ["P", 0.375, 0.875, 0.2995], ["P", 0.625, 0.125, 0.2995], ["P", 0.875, 0.375, 0.2995], ["P", 0.625, 0.625, 0.2995], ["P", 0.875, 0.875, 0.2995], ["In", 0.0, 0.0, 0.2567], ["In", 0.25, 0.25, 0.2567], ["In", 0.0, 0.5, 0.2567], ["In", 0.25, 0.75, 0.2567], ["In", 0.5, 0.0, 0.2567], ["In", 0.75, 0.25, 0.2567], ["In", 0.5, 0.5, 0.2567], ["In", 0.75, 0.75, 0.2567], ["P", 0.125, 0.375, 0.2139], ["P", 0.375, 0.125, 0.2139], ["P", 0.125, 0.875, 0.2139], ["P", 0.375, 0.625, 0.2139], ["P", 0.625, 0.375, 0.2139], ["P", 0.875, 0.125, 0.2139], ["P", 0.625, 0.875, 0.2139], ["P", 0.875, 0.625, 0.2139], ["In", 0.0, 0.25, 0.1711], ["In", 0.25, 0.0, 0.1711], ["In", 0.0, 0.75, 0.1711], ["In", 0.25, 0.5, 0.1711], ["In", 0.5, 0.25, 0.1711], ["In", 0.75, 0.0, 0.1711], ["In", 0.5, 0.75, 0.1711], ["In", 0.75, 0.5, 0.1711], ["P", 0.125, 0.125, 0.1284], ["P", 0.375, 0.375, 0.1284], ["P", 0.125, 0.625, 0.1284], ["P", 0.375, 0.875, 0.1284], ["P", 0.625, 0.125, 0.1284], ["P", 0.875, 0.375, 0.1284], ["P", 0.625, 0.625, 0.1284], ["P", 0.875, 0.875, 0.1284], ["In", 0.0084, 0.9901, 0.0857], ["In", 0.2558, 0.2489, 0.0849], ["In", 0.0008, 0.4998, 0.0845], ["In", 0.2492, 0.7481, 0.0833], ["In", 0.5012, 0.0016, 0.0849], ["In", 0.7523, 0.2448, 0.0855], ["In", 0.4984, 0.5002, 0.0834], ["In", 0.7617, 0.738, 0.0851], ["P", 0.1432, 0.3905, 0.0432], ["P", 0.3758, 0.1241, 0.042], ["P", 0.1145, 0.8604, 0.0397], ["P", 0.369, 0.6181, 0.0372], ["P", 0.6204, 0.3609, 0.0436], ["P", 0.8807, 0.1158, 0.0418], ["P", 0.641, 0.8752, 0.0482], ["P", 0.87, 0.6059, 0.0388], ["In", 0.0248, 0.2427, 0.0119], ["In", 0.2501, 0.9888, 0.0009], ["In", 0.0161, 0.6955, 0.9928], ["In", 0.2316, 0.5166, 0.9838], ["In", 0.4923, 0.2572, 0.9936], ["In", 0.7831, 0.9689, 0.9986], ["In", 0.4934, 0.7691, 0.0085], ["In", 0.7363, 0.4628, 0.9932], ["O", 0.6043, 0.3783, 0.9545], ["Si", 0.4695, 0.1327, 0.5756], ["O", 0.5301, 0.7926, 0.7408], ["O", 0.772, 0.0459, 0.7909], ["Si", 0.9519, 0.4657, 0.7776], ["Nb", 0.1226, 0.1194, 0.8524], ["O", 0.5192, 0.2542, 0.5918], ["O", 0.7655, 0.6079, 0.6193], ["O", 0.1876, 0.6961, 0.97], ["O", 0.7474, 0.6688, 0.7581], ["O", 0.2552, 0.2996, 0.7705], ["Si", 0.5412, 0.4424, 0.9199], ["O", 0.6696, 0.9071, 0.5562], ["O", 0.5607, 0.9513, 0.8949], ["O", 0.1937, 0.0023, 0.6731], ["Si", 0.7741, 0.8174, 0.5628], ["O", 0.868, 0.3852, 0.965], ["Nb", 0.8804, 0.851, 0.9146], ["Nb", 0.3136, 0.3297, 0.5814], ["Si", 0.0388, 0.4103, 0.856], ["O", 0.5454, 0.9584, 0.4739], ["Nb", 0.513, 0.7535, 0.793], ["O", 0.793, 0.8084, 0.9693], ["O", 0.2569, 0.2403, 0.9187], ["Si", 0.5919, 0.4424, 0.6859], ["O", 0.0687, 0.9653, 0.5963], ["Nb", 0.3124, 0.0704, 0.7006], ["O", 0.8562, 0.624, 0.6907], ["O", 0.4224, 0.9232, 0.9871], ["O", 0.7114, 0.101, 0.6035], ["Si", 0.6923, 0.7315, 0.9507], ["Nb", 0.8723, 0.7108, 0.6444], ["O", 0.6495, 0.0393, 0.9694], ["O", 0.5398, 0.8461, 0.6481], ["O", 0.9895, 0.0766, 0.8248], ["O", 0.634, 0.5663, 0.7005], ["Si", 0.6281, 0.9573, 0.8553], ["Nb", 0.6039, 0.1259, 0.7822], ["O", 0.9445, 0.4167, 0.8211], ["O", 0.6328, 0.4896, 0.8856], ["O", 0.3705, 0.7582, 0.8066], ["O", 0.5953, 0.027, 0.7434], ["O", 0.908, 0.366, 0.4357], ["O", 0.7686, 0.9454, 0.86], ["Si", 0.9842, 0.4203, 0.9441], ["O", 0.4829, 0.4407, 0.4742], ["O", 0.683, 0.9916, 0.6698], ["O", 0.7281, 0.2685, 0.5484], ["O", 0.595, 0.0751, 0.8341], ["Nb", 0.5188, 0.991, 0.9484], ["O", 0.4519, 0.1881, 0.7831], ["Si", 0.76, 0.3202, 0.7413], ["O", 0.3973, 0.3986, 0.5425], ["O", 0.1756, 0.3788, 0.5698], ["O", 0.0149, 0.4159, 0.6188], ["O", 0.977, 0.4348, 0.8972], ["O", 0.8828, 0.8218, 0.7899], ["O", 0.149, 0.1344, 0.981], ["Si", 0.3486, 0.3573, 0.6803], ["Nb", 0.054, 0.9619, 0.6454], ["O", 0.6808, 0.1545, 0.4692], ["O", 0.8283, 0.0742, 0.5291], ["O", 0.4415, 0.3607, 0.9024], ["Si", 0.3687, 0.4099, 0.4952], ["O", 0.2796, 0.0826, 0.7533], ["O", 0.7433, 0.7327, 0.9046], ["Nb", 0.9725, 0.1391, 0.7134], ["O", 0.983, 0.7638, 0.9374], ["O", 0.3347, 0.1698, 0.5737], ["O", 0.5349, 0.7065, 0.8818], ["O", 0.6557, 0.4849, 0.5671], ["O", 0.0975, 0.5757, 0.5343], ["O", 0.5996, 0.4162, 0.6401], ["O", 0.9504, 0.6034, 0.7786], ["O", 0.875, 0.4828, 0.5669], ["O", 0.0739, 0.2034, 0.4503], ["O", 0.5305, 0.1053, 0.535], ["Si", 0.9087, 0.3694, 0.5947], ["Nb", 0.6535, 0.3452, 0.5933], ["Si", 0.143, 0.1931, 0.9387], ["O", 0.5761, 0.8014, 0.9551], ["Si", 0.8479, 0.6883, 0.7901], ["O", 0.3502, 0.6018, 0.8659], ["O", 0.9017, 0.2524, 0.4963], ["O", 0.2141, 0.5794, 0.6107], ["O", 0.263, 0.1502, 0.8263], ["Nb", 0.6474, 0.9735, 0.6146], ["O", 0.0896, 0.1108, 0.9058], ["O", 0.1664, 0.9606, 0.8523], ["O", 0.7138, 0.7768, 0.6919], ["O", 0.0453, 0.5212, 0.9678], ["O", 0.8439, 0.2243, 0.7241], ["O", 0.3298, 0.8546, 0.4544], ["O", 0.9732, 0.8645, 0.8645], ["Si", 0.8478, 0.2112, 0.537], ["Si", 0.1108, 0.8366, 0.8582], ["O", 0.7687, 0.9221, 0.4804], ["O", 0.2674, 0.5626, 0.7837], ["O", 0.072, 0.4092, 0.4831], ["O", 0.1054, 0.2287, 0.7206], ["O", 0.7857, 0.8308, 0.6103], ["O", 0.7962, 0.3392, 0.6195], ["O", 0.88, 0.9815, 0.9402], ["O", 0.3368, 0.3737, 0.6337], ["Si", 0.1654, 0.3438, 0.7384], ["O", 0.4558, 0.1307, 0.9493], ["Nb", 0.0914, 0.5382, 0.5892], ["O", 0.8371, 0.4253, 0.7551], ["O", 0.9771, 0.0221, 0.7436], ["O", 0.0568, 0.2983, 0.9502], ["Si", 0.9933, 0.3058, 0.4671], ["O", 0.0648, 0.4221, 0.7551], ["O", 0.6409, 0.6485, 0.4581], ["O", 0.3567, 0.2179, 0.6861], ["O", 0.3587, 0.3579, 0.9753], ["O", 0.9685, 0.8353, 0.6613], ["O", 0.3098, 0.2941, 0.4811], ["O", 0.1099, 0.6131, 0.4556], ["O", 0.4595, 0.4203, 0.6971], ["O", 0.1305, 0.5079, 0.8466], ["O", 0.2435, 0.4651, 0.9262], ["O", 0.7975, 0.6548, 0.8325], ["Nb", 0.6598, 0.6289, 0.8618], ["O", 0.9916, 0.9758, 0.483], ["Si", 0.1391, 0.5292, 0.4926], ["Si", 0.7647, 0.5679, 0.5747], ["O", 0.5803, 0.6176, 0.8137], ["O", 0.6868, 0.2627, 0.7758], ["Si", 0.7341, 0.6545, 0.7117], ["O", 0.9679, 0.0902, 0.6609], ["O", 0.6809, 0.6071, 0.9664], ["O", 0.4706, 0.5575, 0.9316], ["Si", 0.315, 0.1831, 0.7849], ["Nb", 0.8748, 0.9649, 0.8158], ["O", 0.5983, 0.8575, 0.8236], ["Si", 0.88, 0.9569, 0.5072], ["O", 0.2366, 0.4003, 0.7031], ["O", 0.495, 0.0299, 0.6051], ["O", 0.2165, 0.9147, 0.9477], ["Si", 0.4202, 0.6518, 0.9019], ["O", 0.1659, 0.7661, 0.8936], ["O", 0.9866, 0.6536, 0.6138], ["O", 0.9379, 0.2563, 0.5693], ["O", 0.1306, 0.7526, 0.8217], ["O", 0.4291, 0.9773, 0.6965], ["O", 0.2743, 0.5119, 0.4917], ["O", 0.7604, 0.6847, 0.5497], ["Nb", 0.6421, 0.0384, 0.5015], ["Si", 0.2267, 0.7851, 0.9361], ["O", 0.6716, 0.3526, 0.708], ["Nb", 0.5839, 0.8885, 0.6951], ["O", 0.3582, 0.7477, 0.9269], ["Si", 0.3257, 0.3574, 0.929], ["Nb", 0.2325, 0.6218, 0.8274], ["O", 0.8876, 0.8617, 0.5409], ["O", 0.0871, 0.2809, 0.8534]]}, "definitions": "The barrier for holes is the channel's valence edge less the insulator's, and that for electrons is the insulator's conduction edge less the channel's. By our own rule, the glass's valence edge passes over one filled level for every 20 anions, which in oxides usually puts it 0.2 to 0.7 eV under the highest, and with nitrogen can put it further. Its conduction edge passes over up to as many empty levels that are spread over fewer than ten atoms.", "run_times": ["r²SCAN and HSE06 on the channel's crystal in our DFT code (8 atoms): 28 s on 16 vCPUs (AMD EPYC).", "melt, quench and vibrations of the glass with PET-MAD, 6 runs (112 atoms): 2,250 to 2,415 s each on 4 vCPUs (AMD EPYC).", "r²SCAN relaxation of the glass in our DFT code, 6 runs (112 atoms): 151 to 645 s each on 16 vCPUs (AMD EPYC, Intel Xeon).", "levels of the glass in our DFT code, once with HSE06 and twice with dielectric-dependent PBE0, 6 runs (112 atoms): 336 to 1,456 s each on 16 vCPUs (AMD EPYC, Intel Xeon).", "melt and quench of the insulator on the channel with PET-MAD, 10 runs (244 atoms): 510 to 2,086 s each on 16 vCPUs (AMD EPYC, Intel Xeon).", "r²SCAN relaxation of the stack in our DFT code, 10 runs (244 atoms): 252 to 697 s each on 16 vCPUs (AMD EPYC, Intel Xeon)."]}